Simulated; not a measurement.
{"formula": "CeCoCd", "space_group": "Cmcm", "property": "Bader charges", "method": {"name": "r²SCAN, with Bader's analysis of the density", "program": "our DFT code", "known_error": "In our tests on over 100 crystals, our DFT code's and VASP's mean charges of an element differed by 0.01 e in the median, and by about 0.3 e at most, in perchlorates, where our DFT code's match a calculation with all the electrons."}, "notes": ["A Bader charge is not an oxidation state: in a salt it's usually smaller, and in an alloy it also counts how the atoms share the space.", "Our own script averages the atoms' charges, and gives any maximum of the density on a bond between two like atoms of a non-metal or metalloid to those atoms.", "Electrons between the atoms, as in an electride, count as an atom's unless the density has a maximum there.", "The remaining notes are on the crystal's structure and ground state.", "r²SCAN leaves the 4f electron of trivalent Ce at the Fermi level, which can make an insulator a metal. A partly filled 4f shell has several states in r²SCAN, and a calculation can end in one that is up to 0.1 eV per atom above the lowest. r²SCAN puts the magnetic metals Cr, Fe and Co too low in energy beside many of their compounds, so one that has been made can seem unstable, most of all where that element is among its competing phases."], "structure": {"cell": {"a": 3.587, "b": 17.847, "c": 3.72}, "sites": [["Ce", "4c", 0, 0.0852, 0.25], ["Co", "4c", 0, 0.442, 0.25], ["Cd", "4c", 0, 0.2914, 0.25]], "relaxed_in": "r²SCAN", "starting_structure": "a calculated one from the Alexandria database"}, "values": {"mean_charges_e": {"Ce": 1.09, "Co": -0.85, "Cd": -0.24}, "mean_basin_volumes_Å3": {"Ce": 20.1, "Co": 16.0, "Cd": 23.4}}, "ground_state": {"method": "r²SCAN", "program": "our DFT code", "energy_above_hull_meV_per_atom": 72, "magnetic_order": "none"}, "run_times": {"this_property": ["Our DFT code, r²SCAN single point with Bader charges (6 atoms, 720 k-points): 94 s on 4 vCPUs (Intel Xeon)."]}}